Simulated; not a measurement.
{"formula": "Mn3VSb2(PO4)6", "space_group": "R3", "property": "band gap and magnetic moments under pressure", "method": {"name": "r²SCAN+U (U = 1.7 eV on Mn and 1 eV on V), from cells of slightly less and more volume with the shape and atoms relaxed, at 0 K", "program": "dft", "known_error": "In our tests of r²SCAN on nine mostly stiff crystals without moments, the gap's dE/d ln V was on average 1.0 eV from the measured one and its dE/dP 7 meV per GPa, though a soft crystal's error per GPa can be many times that, and those tests say nothing of a magnet's slopes."}, "notes": ["The slopes leave out spin–orbit coupling, which can change them.", "The remaining notes are on the crystal's structure and ground state.", "In our tests on oxides, the gap in r²SCAN with a U missed measured ones by 0.5 eV on average, and was about as often too wide as too narrow.", "r²SCAN+U can choose the wrong magnetic order, or give one to a crystal that really has none."], "caution": "Some of these results are doubtful; see the notes after them.", "structure": {"cell": {"a": 8.428, "c": 22.809}, "sites": [["Mn", "3a", 0, 0, 0], ["Mn", "3a", 0, 0, 0.1719], ["Mn", "3a", 0, 0, 0.4863], ["V", "3a", 0, 0, 0.6947], ["Sb", "3a", 0, 0, 0.3148], ["Sb", "3a", 0, 0, 0.8594], ["P", "9b", 0.0056, 0.7218, 0.5886], ["P", "9b", 0.0234, 0.3589, 0.7551], ["O", "9b", 0.0302, 0.8253, 0.5323], ["O", "9b", -0.0448, 0.1537, 0.7422], ["O", "9b", 0.0286, 0.8249, 0.6445], ["O", "9b", 0.0395, 0.2357, 0.0328], ["O", "9b", 0.0593, 0.8534, 0.2558], ["O", "9b", 0.1548, 0.4127, 0.8067], ["O", "9b", 0.19, 0.4779, 0.102], ["O", "9b", 0.1521, 0.6588, 0.5871]], "relaxed_in": "r²SCAN+U (U = 1.7 eV on Mn and 1 eV on V)", "starting_structure": "a calculated one from the Materials Project"}, "values": {"gap_slope_with_pressure_meV_per_GPa": null, "gap_slope_with_log_volume_eV": null, "least_direct_gap_slope_with_log_volume_eV": null, "log_moment_slope_with_log_volume": 0.16, "hydrostatic_bulk_modulus_GPa": 42.8}, "ground_state": {"method": "r²SCAN+U", "program": "dft", "energy_above_hull_meV_per_atom": 91, "band_gap_eV": 0.94, "band_gap_with_spin_orbit_eV": 0.94, "magnetic_order": "ferrimagnetic", "kind_of_order_is_decided_in_this_method": false}, "notes_on_the_results": {"notes": ["With 2% less and more volume (steps of 0.02 in ln V), and the shape and atoms relaxed, in the same magnetic order, the pressure changes by +0.80 and −0.92 GPa, which is a bulk modulus of 42.8 GPa. Each 1% of volume changes a by 0.55% and c by −0.09%.", "The r²SCAN+U gap changes by −56 meV when squeezed and by −159 meV when stretched. Those make no single slope. The squeezed side alone gives a dE/d ln V of 2.79 eV and the stretched side −7.96, and neither counts as a result.", "The least direct gap changes by −15 meV when squeezed and by −95 meV when stretched. Those make no single slope. The squeezed side alone gives a dE/d ln V of 0.76 eV and the stretched side −4.77, and neither counts as a result.", "The integral of the spin density's size, which is 0.40 μB per atom, changes by −0.35% when squeezed and by +0.29% when stretched, so d ln m/d ln V is 0.16. The net moment doesn't change.", "A small strain leads to a lower energy, so the structure may be unstable, and these results are for it with its symmetry kept.", "The remaining notes are on the crystal's structure and ground state.", "The crystal's relaxation moved far from the starting structure.", "The magnetic order is undecided, since the lowest states are too close to rank with confidence.", "The gap depends on the order: in r²SCAN+U and on the same k-points, another state, with a net moment of 14.0 μB per formula unit, has a gap that is 0.16 eV narrower."]}, "run_times": {"this_property": ["r²SCAN+U relaxation in a fixed cell, 7 runs (36 atoms, 98 k-points, spin-polarised): from 2.4 min (7 steps) to 5.1 min (9 steps) on 16 vCPUs (Intel Xeon), summing to 24 min.", "r²SCAN+U single point with band energies, 3 runs (36 atoms, 98 k-points, bands at 35 k-points, spin-polarised): 90 to 96 s each on 16 vCPUs (Intel Xeon), summing to 4.6 min.", "Together these used 7.5 vCPU-hours."]}}